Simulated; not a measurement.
{"formula": "Sc3RhAl2", "space_group": "P4/mmm", "property": "orbital make-up of the electronic states", "method": {"name": "r²SCAN, with Löwdin's projections of the states", "program": "our DFT code", "known_error": "In our tests on 61 crystals, our DFT code and VASP agreed within 0.05 eV on a centre and 1 point on a share nine times in ten, but another choice of orbitals often changes a share by 10 to 60% of itself, and typically moves a centre by 0.1 eV, or by 0.3 for an early metal's d and 0.7 for a metal's p."}, "notes": ["Our DFT code projects the states on free atoms' orbitals, made orthogonal by Löwdin's method, and our own script averages over energy, so counts and shares are approximate.", "A shell's centre is the mean energy of the middle 80% of its filled states, over all its element's atoms, and its marks are the means around their 10% and 90% points. Its count includes its share of the bonds, so a formally empty shell has one too.", "Energies are from the Fermi level, and states are counted down to −12 eV, or −17 for Sc 3d and Al 3p. A shell may have gaps between its marks, so its centre is a mean and needn't be a level. Weight in a distant band can pull a mark far out, and the centre too.", "Densities of states are of both spins, and are converged to about 5%, except beside narrow peaks and in dips. Those at the Fermi level are averaged over about 0.1 eV, so beside a steep edge they take in its tail.", "The rest of the states lies in shells that aren't named, such as most elements' outer s, or in no orbital, as between the atoms. Most metals' empty p shells aren't projected on, so their neighbours' counts and shares take in part of that weight.", "The d shell of Sc is wide enough to take in part of the neighbours' states, so its weight in the filled states and at the Fermi level can be too high."], "structure": {"cell": {"a": 3.335, "c": 9.896}, "sites": [["Sc", "1a", 0, 0, 0], ["Sc", "2g", 0, 0, 0.3474], ["Rh", "1d", 0.5, 0.5, 0.5], ["Al", "2h", 0.5, 0.5, 0.1742]], "relaxed_in": "r²SCAN", "starting_structure": "a calculated one from the Alexandria database"}, "values": {"filled_shells": {"Sc 3d": {"electrons_per_atom": 1.9, "centre_eV": -2.1, "lower_mark_eV": -4.5, "upper_mark_eV": -0.4}, "Rh 4d": {"electrons_per_atom": 8.4, "centre_eV": -2.87, "lower_mark_eV": -3.8, "upper_mark_eV": -1.7}, "Al 3p": {"electrons_per_atom": 2.4, "centre_eV": -2.6, "lower_mark_eV": -5.6, "upper_mark_eV": -0.9}}, "states_at_the_fermi_level_per_eV_per_atom": 0.42, "mean_states_per_eV_per_atom_in_ranges_from_the_fermi_level": {"−1.5 to 0 eV": 0.51, "−0.3 to 0 eV": 0.44, "0 to 0.3 eV": 0.44, "0 to 1.5 eV": 0.9}, "shares_at_the_fermi_level_percent": {"Sc 3d": 52, "Rh 4d": 23, "Al 3p": 12, "the rest": 14}, "states_at_the_fermi_level_per_eV_per_atom_of_its_element": {"Sc 3d": 0.44, "Rh 4d": 0.57, "Al 3p": 0.15}}, "ground_state": {"method": "r²SCAN", "program": "our DFT code", "energy_above_hull_meV_per_atom": 28, "magnetic_order": "none"}, "notes_on_the_results": {"notes": ["Within 1.5 eV of the Fermi level the density of states, per eV and atom and averaged over about 0.1 eV, is highest (1.44) at +1.25 eV. Within 1.5 eV of the Fermi level it is lowest (0.39) at −0.60 eV."]}, "run_times": {"this_property": ["Our DFT code, r²SCAN single point with density of states (6 atoms, 484 k-points, 2,800-point k-mesh for the density of states): 25 s on 4 vCPUs (AMD EPYC)."]}}